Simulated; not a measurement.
{"formula": "AlSiSe3", "space_group": "P-31m", "property": "point defect", "of": {"defect": "S on Se's site"}, "method": {"name": "HSE06 supercell at one k-point, with the atoms held where r²SCAN+rVV10 left them after a search in PBEsol, and corrected for its size", "program": "VASP 6.6.1, with our DFT code for the band gap and the permittivities, and pydefect 0.10.1 for the correction"}, "notes": ["Charges from +2 to −2 were calculated, in a supercell of 60 atoms whose images lie 10.9 Å apart. There, at one mean-value k-point, away from Γ, VASP relaxed 17 defect structures with PBEsol, and then, with r²SCAN+rVV10, the best at each charge that the defect held. A relaxation stops, often at its first step in the second functional, once it is predicted to gain under 4 meV more in the first or 8 meV in the second, and that gain is counted. One that runs out of steps may have up to 50 meV left. The size correction (after Kumagai and Oba) uses a static permittivity of 5.2 to 13.8 by axis.", "An electron that might trap itself beside it wasn't sought. Only the nearest neighbours are listed, so longer bonds may be left out.", "The remaining notes are on the crystal's structure and ground state.", "The gap in r²SCAN+rVV10 is typically 20 to 30% too narrow, by our tests."], "caution": "Some of these results are doubtful; see the notes after them.", "structure": {"cell": {"a": 6.278, "c": 6.681}, "sites": [["Al", "2c", "1/3", "2/3", 0], ["Si", "2e", 0, 0, 0.1672], ["Se", "6k", 0.3541, 0, 0.2447]], "relaxed_in": "r²SCAN+rVV10", "starting_structure": "a calculated one, made by putting other elements into a structure from the Materials Project or the Crystallography Open Database and relaxing it with the learned potential PET-OMat"}, "values": {"host_band_gap_eV": 2.51, "stable_charges": [0, -2], "transition_levels": [{"charges": "0/-2", "above_valence_band_eV": 2.22, "below_conduction_band_eV": 0.29}]}, "ground_state": {"method": "r²SCAN+rVV10", "program": "our DFT code", "energy_above_hull_meV_per_atom": 1, "magnetic_order": "none"}, "notes_on_the_results": {"notes": ["VASP then ran HSE06 on three of the defect's structures and on the perfect cell, with the atoms held. Those are the states that were stable in r²SCAN or might become so, and the hybrid hasn't tested any other charge. The valence-band top is the perfect cell's highest level, moved by r²SCAN's step from its k-point to the true top, and the gap of 2.5 eV is HSE06's by our DFT code.", "As the Fermi level rises through the gap, the defect's charge goes from 0 to −2. (0/−2) lies 2.22 eV above the valence-band top and 0.29 eV below the conduction-band bottom. It takes more than one electron at once (negative U), and there the charge −1 lies 0.54 eV higher. No positive state was found to be stable in the gap.", "Counting from the valence-band top, the study from r²SCAN+rVV10's energies, in the same gap, has (0/−2) at 2.21 eV.", "At a charge of 0, it has 1 Si at 2.15 Å and 2 Al at 2.49 Å, where Se had 1 Si at 2.28 Å and 2 Al at 2.61 Å. At a charge of −2, it has 1 Si at 2.29 Å and 2 Al at 2.43 Å, where Se had 1 Si at 2.28 Å and 2 Al at 2.61 Å, and 4 Si atoms have moved 0.7 to 0.9 Å off their sites.", "At a charge of −2 at least one starting structure didn't settle, or rearranged the whole cell, and is left out. That near the conduction-band bottom, and at so high a charge, (0/−2) may not lie in the gap at all, given the error of the correction for the cell's size.", "HSE06 often makes so wide a gap too narrow, by a few tenths of an eV or, in the widest, by over 2 eV, so levels may lie further from one edge or both than is given, and one just inside the true gap may be missed."], "on_the_method": {"known_error": "This sort of defect wasn't checked systematically, but donors' levels deeper than 0.1 eV were 0.3 eV from measured ones on average, and anion vacancies' 0.5 eV."}}, "run_times": {"this_property": ["Our DFT code, r²SCAN single point, 2 runs (10 atoms): 6 s (4×4×4 k-mesh) and 8 s (192 k-points) on 4 vCPUs.", "Our DFT code, r²SCAN single point with band energies, 3 runs (10 atoms, 4×4×4 k-mesh): from 7 s (bands at 36 k-points) to 23 s (bands at 54 k-points) on 4 vCPUs, summing to 46 s.", "Our DFT code, HSE06 single point with band energies (10 atoms, 4×4×4 k-mesh, bands at 3 k-points): 48 s on 16 vCPUs (AMD EPYC).", "Our DFT code, r²SCAN single point with band energies (10 atoms, 96 k-points, bands at 4 k-points): 12 s on 4 vCPUs (Intel Xeon).", "Our DFT code, r²SCAN DFPT Γ-point phonons, permittivity and Born charges with their ground state (10 atoms, 81 k-points, 375-point k-mesh for the density and further k-points of its own for the field's response): 44 s on 16 vCPUs (AMD EPYC).", "pydefect, finite-size charge corrections, 17 runs: 2 to 3 s each on 4 vCPUs, summing to 39 s.", "Its runs, timed or not, include those on the perfect crystal, and the semilocal search for the defect's structures."]}}